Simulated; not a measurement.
{"formula": "Rb2PuHCl6", "space_group": "P-1", "property": "magnetic ground state among collinear orders", "method": {"name": "r²SCAN+rVV10", "program": "dft", "known_error": "On compounds of Ce, Yb and the actinides in our tests, it told rightly whether a magnet has a net moment or is an antiferromagnet in 29 of 41, and gave moments to 30 of 43 that have no magnetic order."}, "notes": ["The moments are spins alone, and a site's is that within a sphere whose radius is about 0.4 of its atom's shortest bond.", "The values with spin–orbit coupling rest on a further run, with no atom moved and the spins started along c. All the others leave it out. A small change in an actinide's spin doesn't show that the coupling matters little.", "A partly filled 5f shell has several states in r²SCAN, and a calculation can end in one that is up to 0.1 eV per atom above the lowest, with another gap and another ranking of the magnetic orders.", "The moments on plutonium are the spins alone, without the orbital moment, which opposes the spin and is usually as large or larger. The real moments on plutonium, and their order, may be quite different, or they may vanish. With five 5f electrons plutonium's real moment is about 1 μB at most, and with six it is zero, so a larger spin here doesn't mean a larger real moment.", "r²SCAN puts the filled 5f levels of plutonium too high and the empty ones too low, so the real gap may be much wider than r²SCAN's, as it was by 1.5 to 2 eV in our tests of three dioxides.", "With spin–orbit coupling a gap in r²SCAN+rVV10 is usually too narrow, so it needn't be nearer the real one than the gap without."], "caution": "Some of these results are doubtful; see the notes after them.", "structure": {"cell": {"a": 6.292, "b": 7.63, "c": 7.541, "alpha": 112.07, "beta": 101.42, "gamma": 110.36}, "sites": [["Rb", "2i", 0.4554, 0.2773, 0.6865], ["Pu", "1a", 0, 0, 0], ["H", "1g", 0, 0.5, 0.5], ["Cl", "2i", 0.1085, 0.37, 0.3705], ["Cl", "2i", 0.0833, 0.8332, 0.249], ["Cl", "2i", 0.4753, 0.2386, 0.1007]], "relaxed_in": "r²SCAN+rVV10", "starting_structure": "a calculated one from the Alexandria database"}, "values": {"magnetic_order": "ferromagnetic", "kind_of_order_is_decided_in_this_method": false, "net_moment_μB_per_formula_unit": 5.0, "magnetisation_T": 0.2, "site_moments_μB": {"Pu": 4.7}, "with_spin_orbit": {"sizes_of_spin_moments_μB": {"Pu": 4.53}, "net_spin_moment_μB_per_formula_unit": 4.85}, "without_it_on_the_same_k_points": {"sizes_of_spin_moments_μB": {"Pu": 4.7}, "net_spin_moment_μB_per_formula_unit": 5.0}, "list_of_orders": [{"order": "spins opposed in all of the Pu–Pu pairs at 6.29 Å, none at 7.54 Å and none at 7.63 Å", "energy_meV_per_magnetic_atom": -0.7}, {"order": "parallel spins", "energy_meV_per_magnetic_atom": 0}, {"order": "spins opposed in none of the Pu–Pu pairs at 6.29 Å, all at 7.54 Å and all at 7.63 Å", "energy_meV_per_magnetic_atom": 0.1}, {"order": "spins opposed in all of the Pu–Pu pairs at 6.29 Å, all at 7.54 Å and all at 7.63 Å", "energy_meV_per_magnetic_atom": 0.2}]}, "ground_state": {"method": "r²SCAN+rVV10", "program": "dft", "energy_above_hull_meV_per_atom": 92}, "notes_on_the_results": {"notes": ["By their coarse meshes of k-points, the list's energies can be several meV off.", "The magnetic order is undecided, since the lowest states are too close to rank with confidence. One of them has opposed spins and no net moment, and the values are for another.", "This is the lowest state found from eight collinear starts. The list's distances and energies, per Pu, are from rougher runs with fewer k-points, on the structure relaxed from parallel spins. With the full k-points, and relaxed only where that promised a gain, the best other state lies 0.2 meV per Pu higher. The list leaves out further states, from +0.3 up."]}}